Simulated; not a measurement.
{"formula": "Sr3(PO4)2", "space_group": "R-3m", "property": "point defect", "of": {"defect": "F on O's site", "site": ["O", "6c", 0, 0, 0.3294]}, "method": {"name": "HSE06 supercell at one k-point, with the atoms held where r²SCAN left them after a search in PBEsol, and corrected for its size", "program": "VASP 6.6.1, with our DFT code for the band gap and the permittivities, and pydefect 0.10.1 for the correction", "known_error": "Twenty donors' levels were 0.13 eV from measured ones on average, but the eight deeper than 0.1 eV were 0.3 off and the worst 1.2."}, "notes": ["A charge more negative than −1 would be unusual for this defect, and isn't counted. Its last electrons may be trapped on the host's atoms beside it.", "Only the nearest neighbours are listed, so longer bonds may be left out.", "The remaining notes are on the crystal's structure and ground state.", "The gap in r²SCAN is typically 20 to 30% too narrow, by our tests."], "caution": "Some of these results are doubtful; see the notes after them.", "values": {"host_band_gap_eV": 7.44, "stable_charges": [1, -1], "further_charges_may_be_stable": true, "transition_levels": [{"charges": "+1/-1", "above_valence_band_eV": 4.99, "below_conduction_band_eV": 2.45}]}, "structure": {"cell": {"a": 5.391, "c": 19.821}, "sites": [["Sr", "3a", 0, 0, 0], ["Sr", "6c", 0, 0, 0.2066], ["P", "6c", 0, 0, 0.4067], ["O", "6c", 0, 0, 0.3294], ["O", "18h", 0.156, 0.844, 0.5668]], "relaxed_in": "r²SCAN", "starting_structure": "a measured one from the Crystallography Open Database"}, "ground_state": {"method": "r²SCAN", "program": "our DFT code", "energy_above_hull_meV_per_atom": 0, "magnetic_order": "none"}, "notes_on_the_results": {"notes": ["Charges from +1 to −3 were calculated, in a supercell of 78 atoms whose images lie 10.6 Å apart. There, at one mean-value k-point, away from Γ, VASP relaxed 19 defect structures with PBEsol, and then, with r²SCAN, the best at each charge that the defect held. A relaxation stops, often at its first step in the second functional, once it is predicted to gain under 4 meV more in the first or 8 meV in the second, and that gain is counted. One that runs out of steps may have up to 50 meV left. The size correction (after Kumagai and Oba) uses a static permittivity of 8.3 to 19.8 by axis. Of two sites it is on the one that is lowest at a charge of +1, by 0.27 eV in PBEsol. Its other charges were started only there, and on another site its levels may differ.", "VASP then ran HSE06 on five of the defect's structures and on the perfect cell, with the atoms held. Those are the states that were stable in r²SCAN or might become so, and the hybrid hasn't tested any other charge. The valence-band top is the perfect cell's highest level, moved by r²SCAN's step from its k-point to the true top, and the gap of 7.4 eV is HSE06's by our DFT code.", "The study in r²SCAN has these doubts. At a charge of −3, but for the move of the conduction-band bottom to HSE06's, electrons are bound hardly more deeply than in the perfect crystal, if at all, and may lie on the host. So that charge isn't counted. Whether a charge more negative than −1 is stable isn't known, since that turns on an energy that this method can't give. The hybrid ran only on its structures, so a level beside a charge of −3 isn't settled here either.", "As the Fermi level rises through the gap, the defect's charge seems to go from +1 to −1, then −3. (+1/−1) lies 4.99 eV above the valence-band top and 2.45 eV below the conduction-band bottom. It takes more than one electron at once (negative U), and there the charge 0 lies 0.70 eV higher. (−1/−3) isn't settled, and came out 6.87 eV above the valence-band top and 0.57 eV below the conduction-band bottom. It takes more than one electron at once (negative U), and there the charge −2 lies 0.49 eV higher.", "Counting from the valence-band top, the study from r²SCAN's energies, in the same gap, has (+1/−1) at 4.94 eV; (−1/−3) at 6.85 eV. Not all of that study's levels are settled.", "At a charge of +1, it has 1 P at 1.63 Å, where O had 1 P at 1.53 Å. At a charge of −1, it has 3 Sr at 2.28 to 2.74 Å, 2 P at 2.43 to 2.48 Å and 3 O at 2.53 Å, where O had 1 P at 1.53 Å and 1 Sr at 2.44 Å, and lies 1.1 Å off the site. At a charge of −3, it has 3 Sr at 2.28 to 2.68 Å, 2 P at 2.34 to 2.52 Å and 4 O at 2.52 to 2.69 Å, where O had 1 P at 1.53 Å, 1 Sr at 2.44 Å and 1 O at 2.52 Å, and lies 1.1 Å off the site, and one P atom has moved 0.8 Å off its site.", "HSE06 often makes so wide a gap too narrow, by a few tenths of an eV or, in the widest, by over 2 eV, so levels may lie further from one edge or both than is given, and one just inside the true gap may be missed."]}, "run_times": {"this_property": ["Our DFT code, r²SCAN single point (13 atoms, 108 k-points): 6 s on 4 vCPUs (AMD EPYC).", "Our DFT code, HSE06 single point with band energies (13 atoms, 36 k-points, bands at 3 k-points): 30 s on 16 vCPUs (AMD EPYC).", "Our DFT code, r²SCAN single point with band energies (13 atoms, 128 k-points, bands at 4 k-points): 10 s on 4 vCPUs (AMD EPYC).", "Our DFT code, r²SCAN DFPT Γ-point phonons, permittivity and Born charges with their ground state (13 atoms, 108 k-points, further k-points of its own for the field's response): 18 s on 16 vCPUs (AMD EPYC).", "pydefect, finite-size charge corrections, 24 runs: 2 to 3 s each on 4 vCPUs (AMD EPYC), summing to 58 s.", "Its runs, timed or not, include those on the perfect crystal, and the semilocal search for the defect's structures."]}}